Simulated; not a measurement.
{"formula": "Bi2Te", "space_group": "P-3m1", "property": "electron–phonon coupling and superconductivity", "method": {"name": "An attempt at harmonic phonons and their coupling to the electrons by linear response in PBEsol, with spin–orbit coupling", "program": "dft", "known_error": "In our tests on 11 heavy superconductors it gave 0.4 to 3.4 times the measured transition temperatures, and typically 0.8 times."}, "notes": ["It's in PBEsol since we don't run r²SCAN's linear response with spin–orbit coupling."], "caution": "Some of these results are doubtful; see the notes after them.", "structure": {"cell": {"a": 4.466, "c": 18.233}, "sites": [["Bi", "2c", 0, 0, 0.3412], ["Bi", "2d", "1/3", "2/3", 0.1091], ["Bi", "2d", "1/3", "2/3", 0.4308], ["Te", "1a", 0, 0, 0], ["Te", "2d", "1/3", "2/3", 0.7984]], "relaxed_in": "r²SCAN+rVV10", "starting_structure": "a calculated one from the Alexandria database"}, "values": {"electron_phonon_coupling_lambda": null, "superconducting_temperature_K": null}, "ground_state": {"method": "r²SCAN+rVV10", "program": "dft", "energy_above_hull_meV_per_atom": 5, "magnetic_order": "none"}, "notes_on_the_results": {"notes": ["No value is given. On its mesh of k-points, and without spin–orbit coupling, PBEsol gives it a gap of about 0.1 eV, so the linear response wasn't started. The crystal may be a semiconductor, or a semimetal whose small pockets that mesh misses.", "The run wasn't on the structure given, but on the one to which it relaxes again in PBEsol without dispersion forces or spin–orbit coupling.", "The remaining notes are on the crystal's structure and ground state.", "The ground state's bands, in r²SCAN+rVV10, touch or overlap only slightly, and that functional can close a real gap."]}, "run_times": {"this_property": ["PBEsol single point (9 atoms, 36 k-points): 6 s on 4 vCPUs (Intel Xeon).", "PBEsol relaxation (9 atoms, 98 k-points, 7 steps): 15 s on 4 vCPUs (Intel Xeon).", "PBEsol relaxation, 2 runs (9 atoms): 6 s (225 k-points, 5 steps) and 9 s (363 k-points, 4 steps) on 16 vCPUs.", "Together these used 5.4 vCPU-minutes."]}}